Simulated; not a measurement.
{"series": "Selective deposition: SiMe₃(NEt₂) [(diethylamino)trimethylsilane] on each surface", "what_changes": "the surface", "about": "These values are gathered from the members' own records, and the series may have further members that aren't given here. A pair of members is compared in the methods that have both. The methods disagree on it if two put it in opposite orders, each by more than any stated margin, and it's otherwise too close to tell if one is within that margin. Signs are counted likewise. A percentage is null where the mean size is within the margin. Agreement between methods doesn't show that they're right.", "quantities": [{"quantity": "the whole molecule's adsorption energy, in eV", "methods_and_checks": ["Plane-wave PAW DFT on slabs in the DFT code. Learned potentials proposed the structures, r²SCAN+rVV10 converged them, and any other method is a single point on those. Energies have no zero-point terms. The fastest of the searched reactions is taken for each member, by transition-state theory at 250 °C and 10 Pa, so its sort can change along the series. No rate can exceed the gas's collisions with a site. A star marks what is bound to the surface, and an amorphous face is one small patch, whose sites may not be typical. A product can fall back until its by-product leaves, or until a further step uses it up, which is assumed to take a second. An H atom that splits off an arriving molecule on a metal is assumed not to return. This method's transition states missed our check against measurements: r²SCAN+rVV10 put 18 of 19, mostly of small molecules on silicon and metals, lower against the gas than experiments do, and was off by 0.38 eV on average (76% of their mean size, or 3.7 decades in a rate at 250 °C), and rev-vdW-DF2 by 0.30 eV (59%). A second check judged r²SCAN+rVV10's mean errors by pass marks that we fixed beforehand. Its measurements are mostly of small molecules, and its desorptions mostly of weakly bound ones, near 200 K. The 55 free-energy barriers to desorption from metals were 22% off, mostly too high, which passes, but is no better than guessing one value for all (rev-vdW-DF2 was 30% off, mostly too low, and misses). Without Au and Ag r²SCAN+rVV10's error is 32%, which would miss. The 31 on bare oxides and graphite were 18% off, which passes (rev-vdW-DF2 was 29% off, and misses). The 20 prefactors of desorption were 1.5 decades off, mostly too high, which only just passes, but is no better than guessing one value for all. The 16 free-energy barriers to a first reaction on metals were 26% off, mostly too low, which misses (rev-vdW-DF2 was 26% off, mostly too low, and misses). The 14 free-energy barriers to a layer's decomposition on metals were 51% off, mostly too high, which misses, and is no better than guessing one value for all (rev-vdW-DF2 was 50% off, and misses). The worst was four times too high, in a perfect layer that left its fragments no free site, and 3 more layers gave no value. The 10 chances that a precursor reacts at a collision were 4.2 decades off, too high in 8, which misses, and is no better than guessing one value for all (rev-vdW-DF2 was 4.0 decades off, too high in 8, and misses). About half of those references are our estimates from the dose that saturates a face, whereas the calculation is for its best site. The 12 chances that H₂ or CH₄ reacts at a collision with a metal were 1.6 decades off, too high in 12, which passes (rev-vdW-DF2 was 1.0 decades off, too high in 10, and passes). The 43 full layers' densities were 27% off, which misses. On metals the outcome was right for 42 of 43 molecules that react on heating, and 18 of 27 that leave whole, which misses. Another 5 of its slowest cases hadn't ended. No rate was checked for a precursor of Mo, Ru or Hf, on a native oxide, or for any precursor on a layer. These are calculated steps on ideal slabs, and no forecast of whether or where a film grows, even where the methods agree. A rule that we built on such steps called 22 of 50 published cases of selective deposition rightly (44%), where always saying “no selectivity” gets 25."], "members": [{"member": "amorphous Al₂O₃ with 7.2 OH per nm²", "r²SCAN+rVV10": -1.09, "rev-vdW-DF2": -1.0, "optB88-vdW": -1.27, "HSE06-D3(BJ)": -1.19, "ωB97M-V": -1.11}, {"member": "amorphous HfO₂ with 6.7 OH per nm²", "r²SCAN+rVV10": -1.11, "rev-vdW-DF2": -0.92, "optB88-vdW": -1.2, "HSE06-D3(BJ)": -1.24, "ωB97M-V": -1.15}, {"member": "amorphous SiO₂ with 4.1 OH per nm²", "r²SCAN+rVV10": -1.06, "rev-vdW-DF2": -0.99, "optB88-vdW": -1.25, "HSE06-D3(BJ)": -1.11, "ωB97M-V": -1.01}, {"member": "amorphous Si₃N₄ with 4.3 NH₂ and 4.3 NH per nm²", "r²SCAN+rVV10": -0.8, "rev-vdW-DF2": -0.72, "optB88-vdW": -0.99, "HSE06-D3(BJ)": -0.87, "ωB97M-V": -0.92}, {"member": "bare Cu(111)", "r²SCAN+rVV10": -0.9, "rev-vdW-DF2": -0.67, "optB88-vdW": -0.87}, {"member": "bare Mo(110)", "r²SCAN+rVV10": -1.18, "rev-vdW-DF2": -0.95, "optB88-vdW": -1.03}, {"member": "bare Ru(0001)", "r²SCAN+rVV10": -1.35, "rev-vdW-DF2": -0.97, "optB88-vdW": -1.05}, {"member": "bare W(110)", "r²SCAN+rVV10": -1.18, "rev-vdW-DF2": -0.91, "optB88-vdW": -0.96}, {"member": "methylated amorphous SiO₂ (a model of SiOCH), with 2.8 Si–CH₃ and 1.4 OH per nm²", "r²SCAN+rVV10": -0.89, "rev-vdW-DF2": -0.82, "optB88-vdW": -1.06, "HSE06-D3(BJ)": -0.93, "ωB97M-V": -0.88}]}, {"quantity": "the energy of the fastest reaction's top, from the reactants, in eV", "methods_and_checks": ["Plane-wave PAW DFT on slabs in the DFT code. Learned potentials proposed the structures, r²SCAN+rVV10 converged them, and any other method is a single point on those. Energies have no zero-point terms. The fastest of the searched reactions is taken for each member, by transition-state theory at 250 °C and 10 Pa, so its sort can change along the series. No rate can exceed the gas's collisions with a site. A star marks what is bound to the surface, and an amorphous face is one small patch, whose sites may not be typical. A product can fall back until its by-product leaves, or until a further step uses it up, which is assumed to take a second. An H atom that splits off an arriving molecule on a metal is assumed not to return. This method's transition states missed our check against measurements: r²SCAN+rVV10 put 18 of 19, mostly of small molecules on silicon and metals, lower against the gas than experiments do, and was off by 0.38 eV on average (76% of their mean size, or 3.7 decades in a rate at 250 °C), and rev-vdW-DF2 by 0.30 eV (59%). A second check judged r²SCAN+rVV10's mean errors by pass marks that we fixed beforehand. Its measurements are mostly of small molecules, and its desorptions mostly of weakly bound ones, near 200 K. The 55 free-energy barriers to desorption from metals were 22% off, mostly too high, which passes, but is no better than guessing one value for all (rev-vdW-DF2 was 30% off, mostly too low, and misses). Without Au and Ag r²SCAN+rVV10's error is 32%, which would miss. The 31 on bare oxides and graphite were 18% off, which passes (rev-vdW-DF2 was 29% off, and misses). The 20 prefactors of desorption were 1.5 decades off, mostly too high, which only just passes, but is no better than guessing one value for all. The 16 free-energy barriers to a first reaction on metals were 26% off, mostly too low, which misses (rev-vdW-DF2 was 26% off, mostly too low, and misses). The 14 free-energy barriers to a layer's decomposition on metals were 51% off, mostly too high, which misses, and is no better than guessing one value for all (rev-vdW-DF2 was 50% off, and misses). The worst was four times too high, in a perfect layer that left its fragments no free site, and 3 more layers gave no value. The 10 chances that a precursor reacts at a collision were 4.2 decades off, too high in 8, which misses, and is no better than guessing one value for all (rev-vdW-DF2 was 4.0 decades off, too high in 8, and misses). About half of those references are our estimates from the dose that saturates a face, whereas the calculation is for its best site. The 12 chances that H₂ or CH₄ reacts at a collision with a metal were 1.6 decades off, too high in 12, which passes (rev-vdW-DF2 was 1.0 decades off, too high in 10, and passes). The 43 full layers' densities were 27% off, which misses. On metals the outcome was right for 42 of 43 molecules that react on heating, and 18 of 27 that leave whole, which misses. Another 5 of its slowest cases hadn't ended. No rate was checked for a precursor of Mo, Ru or Hf, on a native oxide, or for any precursor on a layer. These are calculated steps on ideal slabs, and no forecast of whether or where a film grows, even where the methods agree. A rule that we built on such steps called 22 of 50 published cases of selective deposition rightly (44%), where always saying “no selectivity” gets 25."], "members": [{"member": "amorphous Al₂O₃ with 7.2 OH per nm²", "note": "O–H* + SiMe₃(NEt₂) → O–SiMe₃* + HNEt₂.", "r²SCAN+rVV10": -0.22, "rev-vdW-DF2": -0.13, "optB88-vdW": -0.37, "HSE06-D3(BJ)": -0.21, "ωB97M-V": -0.28}, {"member": "amorphous HfO₂ with 6.7 OH per nm²", "note": "O–H* + SiMe₃(NEt₂) → O–SiMe₃* + HNEt₂. One of its bonds parts where no saddle was located, so its saddle is that of another stage.", "r²SCAN+rVV10": -0.31, "rev-vdW-DF2": -0.14, "optB88-vdW": -0.42, "HSE06-D3(BJ)": -0.35, "ωB97M-V": -0.35}, {"member": "amorphous SiO₂ with 4.1 OH per nm²", "note": "O–H* + SiMe₃(NEt₂) → O–SiMe₃* + HNEt₂.", "r²SCAN+rVV10": -0.66, "rev-vdW-DF2": -0.6, "optB88-vdW": -0.91, "HSE06-D3(BJ)": -0.68, "ωB97M-V": -0.68}, {"member": "amorphous Si₃N₄ with 4.3 NH₂ and 4.3 NH per nm²", "note": "N–H* + SiMe₃(NEt₂) → N–SiMe₃* + HNEt₂.", "r²SCAN+rVV10": 0.68, "rev-vdW-DF2": 0.71, "optB88-vdW": 0.49, "HSE06-D3(BJ)": 0.59, "ωB97M-V": 0.63}, {"member": "bare Cu(111)", "note": "SiMe₃(NEt₂) → C₇H₁₈NSi* + H*, by C–H scission.", "r²SCAN+rVV10": -0.23, "rev-vdW-DF2": -0.01, "optB88-vdW": -0.13}, {"member": "bare Mo(110)", "note": "SiMe₃(NEt₂) → C₇H₁₈NSi* + H*, by C–H scission.", "r²SCAN+rVV10": -0.74, "rev-vdW-DF2": -0.56, "optB88-vdW": -0.56}, {"member": "bare Ru(0001)", "note": "SiMe₃(NEt₂) → C₇H₁₈NSi* + H*, by C–H scission.", "r²SCAN+rVV10": -1.0, "rev-vdW-DF2": -0.56, "optB88-vdW": -0.49}, {"member": "bare W(110)", "note": "SiMe₃(NEt₂) → C₇H₁₈NSi* + H*, by C–H scission.", "r²SCAN+rVV10": -0.81, "rev-vdW-DF2": -0.49, "optB88-vdW": -0.43}, {"member": "methylated amorphous SiO₂ (a model of SiOCH), with 2.8 Si–CH₃ and 1.4 OH per nm²", "note": "O–H* + SiMe₃(NEt₂) → O–SiMe₃* + HNEt₂.", "r²SCAN+rVV10": -0.38, "rev-vdW-DF2": -0.36, "optB88-vdW": -0.65, "HSE06-D3(BJ)": -0.41, "ωB97M-V": -0.46}]}, {"quantity": "the fastest reaction's barrier from the bound molecule, in eV"}, {"quantity": "the fastest reaction's effective free-energy barrier G at 250 °C and 10 Pa, in eV, such that its rate for a site is (kT/h) exp(−G/kT)"}]}